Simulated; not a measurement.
{"formula": "Ba2ZnN2", "space_group": "I4/mmm", "property": "point defect", "of": {"defect": "O on N's site"}, "method": {"name": "r²SCAN supercell at one k-point, searched from several starting structures in PBEsol, relaxed in VASP, given its energies by single points in our DFT code, corrected for its size, and set against HSE06's band edges", "program": "VASP 6.6.1 for the supercells' structures, with our DFT code for their energies, our DFT code for the band edges and the permittivity, and pydefect 0.10.1 for the correction", "known_error": "Twenty donors' levels were 0.15 eV from measured ones on average, but the seven deeper than 0.1 eV were 0.4 off and the worst 1.4; formation energies were 0.5 eV off for Schottky and Frenkel pairs, nearly all in halides, and a like calculation of neutral oxygen vacancies was 0.8 eV off. All those tests but the oxygen vacancies' had VASP's energies for the supercells, and not our DFT code's. The cells weren't relaxed again in our DFT code, which would usually change the energies only slightly."}, "notes": ["Charges from +1 to −1 were calculated, in a supercell of 60 atoms whose images lie 11.8 Å apart. There, at one mean-value k-point, away from Γ, VASP relaxed nine defect structures with PBEsol, and then, with r²SCAN, the best at each charge that the defect held. A relaxation stops, often at its first step in the second functional, once it is predicted to gain under 4 meV more in the first or 8 meV in the second, and that gain is counted. One that runs out of steps may have up to 50 meV left. The size correction (after Kumagai and Oba) uses a static permittivity of 23 to 32 by axis.", "Only the nearest neighbours are listed, so longer bonds may be left out."], "caution": "Some of these results are doubtful; see the notes after them.", "values": {"host_band_gap_eV": 1.28, "stable_charges": [1, 0], "further_charges_may_be_stable": true, "transition_levels": [{"charges": "+1/0", "above_valence_band_eV": 1.26, "below_conduction_band_eV": 0.01, "kind": "shallow donor"}], "formation_energy_with_fermi_level_at_valence_band_top_eV": {"+1": -0.36, "0": 0.9}, "formation_energy_with_fermi_level_in_mid_gap_eV": 0.28, "growth_for_these_energies": {"favours_the_defect": "most", "chemical_potentials_from_elements_at_0_K_eV": {"O": -5.13, "N": -1.03}, "in_equilibrium_with": ["N₂ gas at 1000 K and 1 bar", "solid BaZn₅ from the Materials Project", "solid BaO from the Materials Project"]}}, "structure": {"cell": {"a": 4.175, "c": 12.904}, "sites": [["Ba", "4e", 0, 0, 0.3444], ["Zn", "2a", 0, 0, 0], ["N", "4e", 0, 0, 0.1409]], "relaxed_in": "r²SCAN", "starting_structure": "a measured one from the Crystallography Open Database"}, "ground_state": {"method": "r²SCAN", "program": "our DFT code", "energy_above_hull_meV_per_atom": 0, "magnetic_order": "none"}, "notes_on_the_results": {"notes": ["Aligned by the mean electrostatic potential, HSE06's valence-band top lies 0.47 eV below r²SCAN's, and its conduction-band bottom 0.14 eV above r²SCAN's, whose gap is 0.66 eV with the supercell's settings. Unless it is said below, a deep level stays put while those edges move, so its depth changes by that edge's shift.", "The formation energies and levels are from single points in our DFT code with r²SCAN, at the same k-point, on the structures that VASP relaxed: the perfect cell's and the defect's at a charge of +1. The elements' energies are our DFT code's too, as the chemical potentials are. The structures, the spins, the orbitals that decide which states count and the band masses are VASP's. So are r²SCAN's own gap and band edges above.", "The level (+1/0) is shallow: no deeper state of its electron was found by a search that began in PBEsol, and a hydrogen-like model with a calculated band mass of 0.68 free-electron masses binds it by roughly 0.012 eV.", "At a charge of +1, it has 1 Zn at 1.81 Å and 1 Ba at 2.60 Å, where N had 1 Zn at 1.82 Å and 1 Ba at 2.63 Å.", "At a charge of −1 the extra electrons spread widely from each of the search's usual starting structures that settled in PBEsol, whose conduction band lies too low. So three distorted starting structures were relaxed again at a k-point where that band lies 0.45 eV higher. None gave a settled structure with those electrons localised in the gap. A DX centre isn't ruled out.", "N₂ and O₂ are taken as no richer than at 1000 K and 1 bar, and all else is at 0 K. With the Fermi level less than 0.36 eV above the valence-band top its energy is below zero, so it would form until it had pushed the Fermi level back.", "The remaining notes are on the crystal's structure and ground state.", "At its size, the gap in r²SCAN is typically 20 to 40% too narrow, by our tests, and can be under half the real one."]}, "run_times": {"this_property": ["Our DFT code, r²SCAN single point (5 atoms, 100 k-points): 3 s on 4 vCPUs (Intel Xeon 6975P-C).", "Our DFT code, HSE06 single point with band energies (5 atoms, 147 k-points, bands at 1 k-point): 31 s on 16 vCPUs (AMD EPYC).", "Our DFT code, r²SCAN single point with band energies (5 atoms, 147 k-points, bands at 4 k-points): 6 s on 4 vCPUs (AMD EPYC).", "Our DFT code, r²SCAN DFPT Γ-point phonons, permittivity and Born charges with their ground state (5 atoms, 400 k-points, further k-points of its own for the field's response): 21 s on 16 vCPUs (AMD EPYC).", "pydefect, finite-size charge corrections, 8 runs: 2 to 4 s each on 4 vCPUs (AMD EPYC), summing to 24 s.", "Our DFT code, r²SCAN single point, 2 runs (60 atoms, 1 k-point): 24 s (charged cell) and 40 s on 4 vCPUs (Intel Xeon).", "Its runs, timed or not, include those on the perfect crystal, and any on an element, but not those behind its hull of competing phases."]}}